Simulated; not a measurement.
{"formula": "LiSrAlF6", "space_group": "P-31c", "property": "the elastic constants, and the bulk, shear and Young's moduli", "method": {"name": "small strains, starting from the crystal as relaxed in BEEF-vdW", "program": "VASP 6.6.1", "run_in": "BEEF-vdW", "as_run": ["VASP strained the relaxed crystal, in BEEF-vdW."], "in_general": "The cell is strained slightly along each independent direction, its atoms are relaxed, and the elastic constants are read from the stresses, in the ground state's own method and magnetic order. The moduli are Hill's means for a dense polycrystal at 0 K. They say how a perfect crystal gives at first, and nothing of when it yields or breaks. Our DFT code, VASP or ABINIT gives the forces and stresses, and our own scripts fit the constants to them. Outside our DFT code they also relax the atoms, and they correct VASP's stress for its cutoff."}, "notes": ["VASP strained the relaxed crystal, in BEEF-vdW."], "structure": {"cell": {"a": 5.194, "c": 10.39}, "sites": [["Li", "2c", "1/3", "2/3", 0.25], ["Sr", "2b", 0, 0, 0], ["Al", "2d", "2/3", "1/3", 0.25], ["F", "12i", 0.0319, 0.3879, 0.6487]], "relaxed_in": "BEEF-vdW", "starting_structure": "a calculated one from the Materials Project"}, "values": {"bulk_modulus_in_GPa": 58, "shear_modulus_in_GPa": 29, "Young's_modulus_in_GPa": 75}, "notes_on_the_results": {"notes": ["Elastic constants in GPa (atoms relaxed under strains of about 1%, x along a and y in the plane of a and b): C₁₁ = 96.4, C₁₂ = 34.9, C₁₃ = 40.7, C₃₃ = 94.8, C₄₄ = 38.8, C₁₅ = 17.3.", "A polycrystal, by Hill's mean: bulk modulus 57.8 GPa, shear modulus 29.4 GPa, Young's modulus 75.5 GPa, Poisson's ratio 0.28."]}, "run_times": {"this_calculation": ["The learned potential PET-OMat, finite-difference Hessian to precondition DFT's relaxation, 5 runs (18 atoms): 9 to 12 s each on 4 vCPUs (AMD EPYC), summing to 53 s.", "VASP, BEEF-vdW relaxation in a fixed cell for the elastic constants, 5 runs (18 atoms, 108 k-points): from 73 s (2 steps) to 10 min (5 steps) on 32 vCPUs, summing to 28 min.", "Together these used 15 vCPU-hours."]}}